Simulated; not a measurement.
{"formula": "TiSi", "space_group": "Cmcm", "property": "electric field gradients and quadrupole couplings", "method": {"name": "r²SCAN", "program": "dft", "known_error": "In our tests on 74 crystals, 83 quadrupole couplings of various elements lay typically 10% from the measured ones, and within 25% four times in five, though small ones can be far off."}, "notes": ["The gradients are for atoms at rest. Vzz is the tensor's principal value of largest size. A coupling is the size of eQVzz/h, for the isotope's tabulated quadrupole moment Q (Stone, IAEA, INDC(NDS)-0833, 2021)."], "caution": "Some of these results are doubtful; see the notes after them.", "values": {"sites": {"Ti": {"Vzz_1e21_V_per_m2": -1.07, "asymmetry": 0.5, "Vzz_axis": "along b (towards a neighbouring Si)", "isotope": "49Ti", "quadrupole_coupling_size_MHz": 6.37, "highest_NQR_line_MHz": 1.33}, "Si": {"Vzz_1e21_V_per_m2": -1.04, "asymmetry": 0.23}}}, "structure": {"cell": {"a": 3.509, "b": 9.358, "c": 3.593}, "sites": [["Ti", "4c", 0, 0.144, 0.25], ["Si", "4c", 0, 0.4171, 0.25]], "relaxed_in": "r²SCAN", "starting_structure": "a calculated one from the Alexandria database"}, "ground_state": {"method": "r²SCAN", "program": "dft", "energy_above_hull_meV_per_atom": 0, "magnetic_order": "none"}, "notes_on_the_results": {"notes": ["At Si, a coarser mesh of k-points may change the gradient by up to a quarter, or by 0.04 × 10²¹ V/m² where it is small."]}, "run_times": {"this_property": ["r²SCAN single point with electric field gradients, 2 runs (4 atoms): 6 s (6,912 k-points) and 13 s (17,664 k-points) on 16 vCPUs (AMD EPYC)."]}}